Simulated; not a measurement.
{"formula": "LaTaO4", "space_group": "P2_1/c", "property": "lattice thermal conductivity", "of": {"temperature_K": 600}, "method": {"name": "the phonons' Boltzmann equation with three-phonon, four-phonon and isotope scattering, and wave-like tunnelling between branches, on forces from r²SCAN", "program": "The DFT code, phono3py 4.13 and FourPhonon 1.3, with our own scripts for the force constants", "known_error": "In our test of r²SCAN near 300 K on 7 crystals with such strongly damped phonons, it was typically a factor of 1.4 from the measured value, and mostly too low."}, "notes": ["The conductivity is a mean over directions, for the perfect lattice as it is at 0 K, whether or not that survives to this temperature.", "The force constants were fitted to the forces in 70 randomly displaced supercells, with Born charges found by perturbation theory with r²SCAN.", "The strongest bonds set the cubic forces' share, which says little of a loosely held atom.", "The carriers' medians are weighted by the heat that each mode carries, and that of the free path needn't be the product of the other two. These medians follow whichever modes still carry the heat, so more scattering can raise them.", "Branches are counted from the lowest at each wavevector.", "The phonons' mesh has 225 wavevectors, and a listed mode's share of the heat is that of all its equivalent wavevectors together. The modes nearest Γ also stand for the longer waves that the mesh misses, so their shares, and those of the lowest frequencies, depend on the mesh.", "Tunnelling between branches is in the conductivity, and is left out of the shares of the heat and of the medians. Tunnelling isn't calculated again for any figure in grains, with one isotope or without four-phonon scattering.", "The grains' walls are taken to scatter every phonon.", "Wavevectors q are in the reciprocal axes of the conventional cell.", "The values leave out spin–orbit coupling.", "The remaining notes are on the crystal's structure and ground state.", "In a wide-gap oxide of Ti, V, Nb, Ta, Mo or W, the gap in r²SCAN is typically 0 to 15% below the measured edge of absorption, by our tests."], "caution": "Some of these results are doubtful; see the notes after them.", "values": {"conductivity_W_per_m_K": 1.8, "conductivity_by_axis_W_per_m_K": {"a": 1.3, "b": 1.6, "c": 2.5}, "principal_conductivities_W_per_m_K": [1.3, 1.6, 2.5], "isotopically_pure_conductivity_W_per_m_K": 1.8, "conductivity_in_100_nm_grains_W_per_m_K": 1.7, "lattice_thermal_diffusivity_mm2_per_s": 0.64, "isochoric_heat_capacity_MJ_per_m3_K": 2.83, "heat_carriers": {"median_free_path_nm": 3.1, "median_speed_km_per_s": 2.2, "median_lifetime_ps": 1.5, "percent_of_heat_capacity_that_carries_half_the_heat": 2.1}, "frequency_below_which_heat_is_carried_cm-1": {"50%": 72, "90%": 383}, "percent_of_heat_by_frequency_cm-1": {"0 to 100": 61, "100 to 200": 20, "200 to 300": 5, "300 to 400": 5, "400 to 500": 3, "500 to 600": 2, "over 600": 4}, "percent_of_heat_by_branch": {"1": 14, "2": 22, "3": 11, "4": 6, "5": 4, "6": 2, "7 to 72": 42}, "modes_that_carry_the_most_heat": [{"branch": 2, "at": "q = (0, 0, 1/5)", "equivalent_wavevectors": 2, "frequency_cm-1": 32, "speed_km_per_s": 3.5, "lifetime_ps": 14, "percent_of_heat": 3.8}, {"branch": 2, "at": "q = (0, 1/9, 0)", "equivalent_wavevectors": 2, "frequency_cm-1": 23, "speed_km_per_s": 3.3, "lifetime_ps": 16, "percent_of_heat": 2.7}, {"branch": 1, "at": "q = (0, 0, 1/5)", "equivalent_wavevectors": 2, "frequency_cm-1": 21, "speed_km_per_s": 2.3, "lifetime_ps": 20, "percent_of_heat": 2.4}, {"branch": 2, "at": "q = (1/5, 1/9, 0)", "equivalent_wavevectors": 4, "frequency_cm-1": 33, "speed_km_per_s": 2.7, "lifetime_ps": 8.8, "percent_of_heat": 2.3}, {"branch": 3, "at": "q = (0, 0, 1/5)", "equivalent_wavevectors": 2, "frequency_cm-1": 53, "speed_km_per_s": 5.8, "lifetime_ps": 2.8, "percent_of_heat": 2.0}, {"branch": 3, "at": "q = (1/5, 0, −1/5)", "equivalent_wavevectors": 2, "frequency_cm-1": 58, "speed_km_per_s": 5.2, "lifetime_ps": 3.5, "percent_of_heat": 2.0}, {"branch": 4, "at": "q = (0, 1/9, 1/5)", "equivalent_wavevectors": 4, "frequency_cm-1": 66, "speed_km_per_s": 5.2, "lifetime_ps": 2.0, "percent_of_heat": 1.9}, {"branch": 2, "at": "q = (1/5, 1/9, −1/5)", "equivalent_wavevectors": 4, "frequency_cm-1": 39, "speed_km_per_s": 2.8, "lifetime_ps": 6.8, "percent_of_heat": 1.8}], "heat_capacity_weighted_anharmonic_linewidth_percent_of_frequency": 6.1, "cubic_forces_at_classical_thermal_displacements_percent_of_harmonic": 20, "four_phonon_percent_of_heat_carrying_phonons_scattering": 15, "tunnelling_percent_of_conductivity": 43}, "structure": {"cell": {"a": 7.67, "b": 5.576, "c": 7.822, "beta": 101.4}, "sites": [["La", "4e", 0.1552, 0.2275, 0.4027], ["Ta", "4e", 0.3329, 0.7344, 0.197], ["O", "4e", 0.1183, 0.5171, 0.1686], ["O", "4e", 0.1649, -0.01, 0.1368], ["O", "4e", 0.332, 0.6662, 0.9479], ["O", "4e", 0.4474, 0.083, 0.7894]], "relaxed_in": "r²SCAN", "starting_structure": "a measured one from the Crystallography Open Database"}, "ground_state": {"method": "r²SCAN", "program": "dft", "energy_above_hull_meV_per_atom": 0, "magnetic_order": "none"}, "notes_on_the_results": {"notes": ["The direction of the lowest principal value lies 3° from the normal to b and c.", "The conductivity would be 11% higher without four-phonon scattering, and 1% lower in the relaxation-time approximation.", "Our own correction for the longest sound waves, which phono3py's mesh samples poorly, gives 7% of the conductivity.", "At 600 K its phonons are strongly damped. Heat then also shifts their frequencies, which is left out, and can change the value by a third or more.", "A separate calculation of its harmonic spectrum, by frozen waves, found no imaginary mode at its own wavevectors."]}, "run_times": {"this_property": ["Drawing of randomly displaced supercells: 2 s on 4 vCPUs (Intel Xeon).", "r²SCAN single point, 74 runs: from 7 s (72 atoms, 4 k-points) to 42 s (120 atoms, 6 k-points) on 16 vCPUs (AMD EPYC), summing to 22 min.", "r²SCAN DFPT permittivity and Born charges with their ground state (24 atoms, 32 k-points, further k-points of its own for the field's response): 34 s on 16 vCPUs (AMD EPYC).", "phono3py and FourPhonon, phonon Boltzmann transport with three-phonon scattering and randomly sampled four-phonon processes, after a fit of force constants to given forces (24 atoms, 225 three-phonon q-points): 7.2 min on 16 vCPUs (AMD EPYC).", "Together these used 8.0 vCPU-hours."]}}